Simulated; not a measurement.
{"property": "XPS core-level shifts at a defect", "host": "4H-SiC", "formula": "SiC", "space_group": "P6_3mc", "defect": "an interstitial W", "symbol": "W_i(+4)", "charge": 4, "series": ["Core-level shifts of W in 4H-SiC", "Core-level shifts of the host's atoms around an interstitial guest in 4H-SiC"], "method": "Every value is calculated by DFT, and not measured, in the plane-wave PAW program VASP 6.6.1. The cell has 160 sites, on a lattice from r²SCAN in our DFT code, with one mean-value k-point, a cutoff of 410 eV and the PAW files C, Si_GW and W_sv. The start is the lowest state of this charge in an earlier search of many sites, shapes and spins, in r²SCAN and HSE06. Its relaxation is in the meta-GGA r²SCAN, as a closed shell. That state's bonds, charges and core levels are used to choose at most three atoms, within 5.5 Å of the defect. On that structure, r²SCAN, the screened hybrid HSE06 and the GGA PBEsol give each one's binding energy as the difference of two total energies (ΔSCF), without and with a whole core hole. Its electron leaves the cell, the valence electrons relax, and the atoms and the other core electrons are held. The hole has no spin, and there is no spin–orbit coupling. Such an energy holds a constant of the PAW file, so only its shift is given, from a reference in the same supercell. Our own code aligns each cell with the perfect one by its far atoms' core levels, and takes out the potential of a charged defect's images, as Kumagai and Oba's point charges (Phys. Rev. B 89, 195205) in the crystal's calculated static permittivity. Bader charges are from critic2, with the smooth valence density summed in the whole density's basins, so they can differ from all-electron ones. The warm-ups start from neutral atoms' density, which in a charged cell draws a harmless warning from VASP's mixer (BRMIX).", "definitions": "A positive shift is to a higher binding energy. It's that between two peaks of one sample, with one Fermi level, in the limit of few defects. A defect that moves the Fermi level also moves all the peaks together, which isn't counted. A charged defect's own potential is counted, with no screening by free carriers or by a nearby defect of the other sign. The initial-state part is from the Kohn–Sham core level in the ground state, and the screening part is the rest, which is negative where the electrons screen the hole better than at the reference. The final state is the one that an SCF with a closed shell reached, and there are no satellites, widths or intensities. Few atoms lie beside a dilute defect, so a shift doesn't show that its peak could be seen. A small v is a vacancy.", "lab_check": "This method missed its lab check, whose mark was a mean miss of 25%. On 36 shifts of a host's atom with one or two known bonds changed, r²SCAN's mean miss was 0.63 eV, or 56% of the measured shifts' mean size (59% in HSE06 and 52% in PBEsol). Of the 34 that were measured at 0.3 eV or more, it gave 33 the right sign and 1 almost no shift, but it gave the smaller shift of Si–H in silicon the wrong sign. All are lines of O, C, Si, Ge or As, so no metal's line was checked, and none was measured at a lone defect in a bulk crystal. They are of the same bond at a surface, at an interface or in a film, where its strain, screening and charge differ. Our shift was too large in 13 of the 14 where our defect was charged (mostly O–H), and too small in 15 of the 22 where it was neutral. On 6 shifts between two forms of a guest, mostly in heavily doped or implanted samples, r²SCAN's mean miss was 2.55 eV (89%), with every sign right. Most of that miss is from two shifts in SiO₂ between forms of opposite charge, which it made about 2.5 times too large.", "known_error": "In our tests in r²SCAN, a cell about twice as large moved 35 shifts at 16 charged defects by a mean 0.02 eV (1.5% of their mean size) and at most 0.08, and 12 shifts at 6 neutral ones by a mean 0.04 eV (6%) and at most 0.15, at a deep defect in silicon. A cutoff of 600 eV with harder PAW files for the light elements moved 20 shifts by a mean 0.01 eV (0.7%). Like atoms' core levels in the perfect cells differ by up to 0.04 eV, and mostly by under 0.01, so a shift of under 0.1 eV means little. Searching 47 defects again, with three times the random moves, found a state that was over 0.1 eV lower at 5 of their 154 stable charges (3%), all in oxides.", "notes": ["In our tests on a few gas molecules, the frozen core of this PAW file for Si made Si 2p shifts about 10% larger than all-electron ΔSCF's in PySCF with bonds to F or Cl, and about 20% with bonds to O."], "lines": [{"line": "W 4f", "atom": "W1", "which": "the defect's own W", "neighbours_in_r²SCAN": "6 C at 1.87 to 2.67 Å and 5 Si at 2.26 to 2.49 Å", "Bader_charge_in_r²SCAN_e": 1.06, "against": "the line of W_i(0) in the same crystal", "shift_eV": {"r²SCAN": 4.17, "HSE06": 4.5, "PBEsol": 3.76}, "agreement_between_methods": "The three methods agree on the sign. They span 0.74 eV, or 18% of their mean size.", "parts_in_r²SCAN_eV": {"initial_state": 4.26, "screening": -0.09}, "alignment_and_images_included_in_r²SCAN_eV": 1.32, "reference_sites_in_r²SCAN": [{"neighbours": "6 C at 2.21 to 2.33 Å and 6 Si at 2.24 to 2.46 Å", "Bader_charge_e": 0.04}]}, {"line": "C 1s", "atom": "C2", "which": "the C whose bonds the defect changes most, or one of several such, which is on or near a site of its own, 1.9 Å from the nearest part of the defect", "neighbours_in_r²SCAN": "1 W at 1.87 Å and 3 Si at 1.89 to 2.06 Å", "Bader_charge_in_r²SCAN_e": -1.91, "against": "the line of C on the same kind of site in the perfect crystal", "note": "With the hole the far atoms feel only part of the charge that they do of a hole in the perfect crystal (61% in PBEsol). So some charge may have fallen towards that hole, or another final state may lie close by, and this shift is less sure.", "shift_eV": {"r²SCAN": 2.78, "HSE06": 2.93, "PBEsol": 2.69}, "shift_from_the_mean_line_of_all_its_sites_eV": {"r²SCAN": 2.75, "HSE06": 2.9, "PBEsol": 2.66}, "agreement_between_methods": "The three methods agree on the sign. They span 0.24 eV, or 9% of their mean size.", "parts_in_r²SCAN_eV": {"initial_state": 3.4, "screening": -0.62}, "alignment_and_images_included_in_r²SCAN_eV": 1.44, "reference_sites_in_r²SCAN": [{"is_this_atom's": true, "share": 0.5, "neighbours": "4 Si at 1.88 to 1.90 Å", "Bader_charge_e": -2.73, "shift_from_the_mean_eV": -0.03}, {"share": 0.5, "neighbours": "4 Si at 1.89 Å", "Bader_charge_e": -2.73, "shift_from_the_mean_eV": 0.03}]}, {"line": "Si 2p", "atom": "Si5", "which": "the Si whose bonds the defect changes most, or one of several such, which is on or near a site of its own, 2.3 Å from the nearest part of the defect", "neighbours_in_r²SCAN": "3 C at 1.75 to 1.90 Å, 1 W at 2.26 Å and 1 Si at 2.63 Å", "Bader_charge_in_r²SCAN_e": 2.52, "against": "the line of Si on the same kind of site in the perfect crystal", "no_value": {"r²SCAN": "With the core hole, the far atoms feel about half of the usual charge or less, by a rough test of ours. So unless a filled defect level is only polarised, the valence band may have given the defect much of an electron, leaving a hole spread over the cell, whose energy this cell can't give."}}], "structure_in_r²SCAN": {"shape": "One W lies between the sites, with 6 C at 1.87 to 2.67 Å and 5 Si at 2.26 to 2.49 Å. Of the host's other atoms, these have drawn apart: Si–C from 1.90 to 2.74 Å.", "largest_force_eV_per_Å": 0.02, "triplet_above_the_closed_shell_at_this_structure_and_k_point_eV": 0.85, "nearest_and_most_shifted_atoms": {"columns": "atom, x, y and z (Å from the defect's middle), Bader charge (e), and initial-state shift (eV; C 1s, Si 2p and W 4f) from its own site in the perfect crystal, or for one of the defect's own atoms from its reference", "rows": ["W1 0.000 0.000 0.000 +1.06 +4.26", "C2 -1.284 -0.733 1.138 -1.91 +3.40", "C3 1.853 -0.680 0.918 -2.52 +2.88", "C4 0.330 1.950 0.912 -2.52 +2.87", "Si5 -1.383 -0.794 -1.596 +2.52 +2.21", "C6 0.343 -1.588 -1.623 -2.56 +2.80", "C7 -1.210 1.096 -1.624 -2.56 +2.80", "Si8 2.034 -0.756 -1.100 +2.65 +2.35", "Si9 0.354 2.144 -1.099 +2.65 +2.34", "Si10 0.405 -1.768 1.699 +2.65 +2.21", "Si11 -1.334 1.240 1.697 +2.66 +2.20", "C12 1.845 1.071 -1.607 -2.64 +2.24", "Si13 1.934 1.122 1.629 +2.74 +1.73", "C14 0.317 -3.410 0.925 -2.72 +1.54", "Si15 0.316 -3.407 -0.966 +2.73 +1.54", "C16 -2.800 1.987 0.925 -2.72 +1.54"]}, "references": {"W_i(0)": "One W lies between the sites, with 6 C at 2.21 to 2.33 Å and 6 Si at 2.24 to 2.46 Å."}, "primitive_cell_Å": ["3.0779 0.0000 0.0000", "-1.5390 2.6655 0.0000", "0.0000 0.0000 10.0772"], "supercell_matrix": [[0, 4, 0], [2, -1, -1], [-5, -2, 0]], "nearest_image_Å": 12.3}, "run_times": ["r²SCAN relaxation in VASP, with core levels and a triplet's single point, 2 runs (161 atoms): 564 to 752 s each on 16 vCPUs (AMD EPYC, Intel Xeon).", "r²SCAN relaxation of the perfect cell in VASP, with core levels and Bader charges (160 atoms): 369 s on 16 vCPUs (AMD EPYC).", "r²SCAN single point in VASP, and its Bader charges in critic2, 3 runs (160 to 161 atoms): 183 to 275 s each on 16 vCPUs (AMD EPYC, Intel Xeon).", "r²SCAN single points without a core hole and with each, in VASP, from a semilocal warm-up, 4 runs (160 to 161 atoms): 379 to 752 s each on 16 vCPUs (AMD EPYC, Intel Xeon).", "HSE06 single point without a core hole, in VASP, from a semilocal warm-up, 3 runs (160 to 161 atoms): 380 to 651 s each on 16 vCPUs (AMD EPYC, Intel Xeon).", "HSE06 single point with a core hole, in VASP, from a semilocal warm-up, 5 runs (160 to 161 atoms): 701 to 1,238 s each on 16 vCPUs (AMD EPYC).", "PBEsol single points without a core hole and with each, in VASP, from a semilocal warm-up, 3 runs (160 to 161 atoms): 234 to 281 s each on 16 vCPUs (AMD EPYC).", "PBEsol single point without a core hole, in VASP, from a semilocal warm-up (160 atoms): 72 s on 16 vCPUs (AMD EPYC)."]}